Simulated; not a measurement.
{"material": "amorphous Si₄₆H₃₅N₁₉ at 1.956 g/cm³", "family": "covalent amorphous films", "design": {"base": "Si", "second": "N", "second_percent": 19, "third": "H", "third_percent": 35, "fourth": null, "fourth_percent": 0, "packing": 84}, "nominal_atomic_percent": {"H": 35.0, "N": 19.0, "Si": 46.0}, "method": "One cell of this glass, which learned potentials quenched from the melt and DFT then relaxed. One cell's values scatter about the glass's. Springs hindered gas molecules from forming while it was hot, and where there is Si they also hinder any O from bonding to C or H. The density is an input. So fast a quench leaves far more dangling bonds than a real film has, and the composition may really crystallise or unmix. VASP then calculated the cells in r²SCAN+rVV10 at one k-point, without spin. A cell counts as relaxed if no force is over 0.15 eV/Å. A learned potential proposes how the ions follow a strain or a field, and directions in which it slides are pinned. That can leave one cell's modulus a fifth too high. The moduli are Voigt's averages, an upper bound. Neighbours are counted within 0.4 Å of the sum of their covalent radii but not across four-membered rings, and their means are over the atoms other than hydrogen. The mean bond length averages each kind of bond's median, and leaves out bonds to hydrogen. The formation energy is from the elements' crystals and molecules, whose runs had their own cutoff and k-meshes, with no correction. The electrons' responses are plain r²SCAN's. The spectrum is of independent electrons on a finer mesh, with the empty bands raised by HSE06's shift. The index is at 633 nm, from ε∞ in a finite field, with that spectrum's dispersion. A defect's absorption can pull a cell's index below √ε∞.", "check_against_measurements": {"summary": "Against measurements on deposited films, at their measured densities, this method's mean error, and its root-mean-square error in a change, were: Young's modulus 15% high and 31% (9 cases, and 4 with no value); index 31% high and 76% (10 cases, and 7 with no value); dielectric constant κ 4% low and 23% (13 cases, and 1 with no value). Over amorphous materials of all sorts, they were 1% high and 2% for 50 bond lengths, and 1% high and 13% for 53 coordination numbers. The index did no better than predicting no change. No formation energy or thermal conductivity was compared.", "properties": {"Young's modulus": {"bar": "missed, with an error in a change of 31%, against a bar of 22% and 143% for predicting no change", "least_change_taken_as_resolved": "37%"}, "dielectric constant κ": {"bar": "missed, with an error in a change of 23%, against a bar of 15% and 40% for predicting no change", "least_change_taken_as_resolved": "27%"}, "mean bond length": {"bar": "missed, with an error in a change of 2.7% among films, against a bar of 2% and 22% for predicting no change", "least_change_taken_as_resolved": "4%"}, "mean coordination number": {"bar": "missed, with an error in a change of 13% (15% among films), against a bar of 10% and 69% for predicting no change", "least_change_taken_as_resolved": "17%"}}, "failed": {"refractive index": "an error in a change of 76%, against a bar of 3.5% and 18% for predicting no change"}}, "atoms_in_the_cell": {"H": 45, "N": 25, "Si": 60}, "density_g_per_cm3": 1.956, "youngs_modulus_gpa": 57.558, "mean_coordination": 3.682, "mean_bond_length_angstrom": 2.055, "formation_energy_ev_per_atom": -0.237, "pressure_gpa": -0.106, "bulk_modulus_gpa": 36.826, "shear_modulus_gpa": 23.218, "hse06_gap_between_levels_at_gamma_ev": 0.784, "failures": ["It gave no response to a field. Its ε∞ was very uneven or far too large, as a level in the gap can make it, and is left out."], "structure_from_the_learned_potential": {"cubic_cell_side_angstrom": 12.088, "positions_angstrom": {"H": [[9.765, 1.359, 0.118], [3.302, 2.558, 11.22], [3.381, 8.97, 0.082], [2.809, 7.752, 10.148], [0.975, 1.865, 10.797], [1.073, 1.7, 2.997], [8.608, 10.269, 8.669], [3.669, 4.411, 0.693], [10.179, 8.606, 10.414], [11.92, 11.843, 2.993], [5.352, 6.961, 2.054], [11.28, 6.211, 2.486], [4.244, 11.54, 0.774], [8.976, 7.494, 10.318], [8.125, 10.771, 6.694], [1.224, 6.949, 6.737], [7.093, 0.381, 0.799], [4.335, 1.347, 2.181], [12.003, 2.828, 1.231], [6.548, 3.554, 8.798], [2.207, 2.147, 0.966], [10.312, 1.893, 2.468], [2.674, 6.661, 0.196], [0.291, 9.082, 2.501], [9.095, 3.436, 3.855], [8.409, 2.204, 0.92], [7.529, 0.782, 7.974], [10.061, 5.148, 0.336], [0.981, 8.722, 11.581], [8.46, 10.552, 11.042], [3.027, 5.405, 2.342], [7.258, 11.175, 2.255], [10.191, 11.768, 10.422], [1.763, 12.075, 10.844], [0.96, 4.179, 11.413], [7.53, 7.17, 2.97], [9.515, 7.573, 2.112], [11.302, 5.533, 9.805], [9.665, 9.302, 0.503], [4.848, 10.974, 10.617], [0.671, 6.45, 8.998], [1.962, 11.276, 0.205], [5.548, 11.529, 7.952], [8.809, 6.589, 4.248], [11.352, 10.203, 10.976]], "N": [[5.593, 1.303, 9.74], [11.585, 5.713, 5.054], [10.758, 7.218, 7.319], [10.791, 3.145, 10.546], [8.0, 2.508, 10.662], [5.619, 3.39, 3.02], [6.605, 0.309, 11.999], [1.756, 11.179, 11.309], [5.694, 2.964, 0.087], [8.939, 6.909, 5.202], [4.234, 4.707, 10.25], [5.576, 6.629, 8.597], [7.862, 2.324, 1.769], [7.968, 8.033, 7.51], [9.417, 5.26, 11.646], [10.04, 0.52, 9.876], [9.722, 7.941, 9.806], [6.115, 9.705, 0.392], [7.715, 7.487, 0.127], [9.019, 4.462, 8.892], [7.129, 5.073, 1.358], [11.237, 8.488, 4.846], [6.967, 5.272, 10.626], [5.095, 7.204, 11.318], [6.748, 8.902, 9.889]], "Si": [[9.276, 4.031, 7.162], [1.89, 10.256, 4.78], [9.642, 1.887, 10.83], [3.701, 10.963, 3.528], [5.383, 10.782, 5.216], [8.4, 10.362, 5.279], [0.357, 7.356, 7.875], [10.619, 7.039, 5.612], [0.731, 9.928, 10.747], [8.696, 8.434, 1.234], [8.505, 0.629, 4.814], [1.219, 3.746, 8.263], [7.716, 7.991, 5.767], [1.925, 4.638, 2.971], [3.67, 4.048, 8.699], [5.59, 2.375, 6.504], [5.37, 11.181, 11.977], [7.824, 5.761, 12.022], [11.751, 1.852, 5.606], [4.856, 9.319, 6.951], [1.22, 2.693, 1.914], [9.619, 8.285, 8.14], [6.517, 6.173, 2.561], [10.706, 0.441, 8.273], [6.46, 1.783, 11.158], [0.432, 3.193, 10.416], [6.533, 0.098, 8.854], [0.586, 8.481, 3.848], [8.997, 2.155, 3.088], [7.61, 3.941, 9.715], [0.909, 9.559, 8.432], [9.624, 1.691, 6.617], [3.468, 2.211, 5.416], [6.38, 8.341, 11.483], [4.192, 3.656, 11.648], [0.04, 11.78, 4.471], [6.957, 4.287, 6.284], [4.139, 5.731, 5.356], [6.553, 3.436, 1.548], [2.885, 0.618, 7.226], [7.671, 10.398, 9.806], [0.748, 1.493, 7.645], [5.882, 4.692, 4.189], [3.423, 7.661, 11.495], [6.238, 0.796, 4.956], [4.499, 1.857, 8.49], [5.165, 5.399, 7.396], [10.161, 4.711, 10.173], [0.283, 6.144, 3.52], [2.29, 4.24, 5.221], [5.312, 7.773, 5.247], [0.012, 4.311, 6.031], [10.729, 10.092, 5.359], [2.671, 10.319, 7.029], [6.896, 9.751, 1.978], [5.44, 5.946, 10.193], [10.914, 10.276, 7.67], [6.425, 8.152, 8.37], [5.183, 9.228, 3.446], [4.824, 1.879, 3.472]]}}, "structure_relaxed_by_dft": {"cubic_cell_side_angstrom": 12.088, "positions_angstrom": {"H": [[9.782, 1.409, 0.141], [3.288, 2.534, 11.288], [3.326, 8.827, 0.361], [2.954, 8.202, 10.129], [0.991, 1.906, 10.731], [0.742, 1.975, 3.017], [8.708, 10.204, 8.819], [3.687, 4.395, 0.762], [10.569, 7.726, 10.292], [11.992, 11.882, 2.934], [5.392, 6.945, 2.084], [11.255, 6.239, 2.495], [4.187, 11.509, 0.751], [8.931, 7.915, 10.464], [8.12, 10.746, 6.845], [1.295, 6.921, 6.757], [7.06, 0.333, 0.827], [4.324, 1.413, 2.108], [11.906, 3.047, 1.084], [6.515, 3.552, 8.808], [2.039, 2.074, 1.01], [10.328, 1.97, 2.548], [2.533, 6.604, 11.887], [0.236, 9.139, 2.497], [9.017, 3.482, 3.892], [8.428, 2.128, 0.948], [7.604, 0.823, 8.077], [9.975, 4.888, 0.344], [0.89, 8.742, 11.424], [8.408, 10.536, 11.137], [3.003, 5.524, 2.21], [7.259, 11.164, 2.29], [10.175, 11.761, 10.455], [1.911, 12.028, 10.655], [0.953, 4.222, 11.354], [7.574, 7.152, 2.974], [9.51, 7.584, 2.146], [11.293, 5.552, 9.741], [9.691, 9.279, 0.487], [4.847, 10.918, 10.595], [0.71, 6.54, 9.048], [1.861, 11.372, 0.095], [5.649, 11.532, 7.918], [8.815, 6.395, 4.359], [11.304, 10.261, 10.85]], "N": [[5.586, 1.26, 9.763], [11.653, 5.732, 5.053], [10.813, 7.213, 7.341], [10.779, 3.164, 10.494], [7.99, 2.496, 10.668], [5.636, 3.388, 3.019], [6.567, 0.29, 12.026], [1.756, 11.187, 11.194], [5.707, 2.962, 0.096], [8.977, 6.824, 5.266], [4.216, 4.685, 10.292], [5.538, 6.617, 8.624], [7.885, 2.318, 1.788], [7.962, 7.977, 7.57], [9.423, 5.233, 11.651], [10.043, 0.516, 9.902], [9.679, 7.729, 9.808], [6.092, 9.697, 0.418], [7.72, 7.491, 0.146], [8.979, 4.462, 8.889], [7.165, 5.063, 1.363], [11.21, 8.514, 4.849], [6.948, 5.281, 10.645], [5.069, 7.203, 11.347], [6.754, 8.891, 9.926]], "Si": [[9.181, 4.003, 7.184], [1.946, 10.26, 4.742], [9.645, 1.902, 10.833], [3.797, 11.035, 3.496], [5.73, 10.669, 5.258], [8.196, 10.32, 5.411], [0.414, 7.383, 7.862], [10.66, 7.027, 5.631], [0.677, 9.986, 10.625], [8.713, 8.446, 1.245], [8.489, 0.699, 4.901], [1.225, 3.735, 8.199], [7.733, 7.887, 5.827], [1.941, 4.723, 2.862], [3.654, 4.039, 8.732], [5.552, 2.402, 6.528], [5.333, 11.16, 11.971], [7.838, 5.769, 12.023], [11.777, 1.836, 5.581], [4.888, 9.303, 6.953], [1.071, 2.821, 1.847], [9.62, 8.214, 8.176], [6.564, 6.152, 2.575], [10.718, 0.439, 8.303], [6.458, 1.762, 11.179], [0.421, 3.23, 10.362], [6.578, 0.095, 8.876], [0.566, 8.516, 3.825], [8.984, 2.181, 3.139], [7.578, 3.943, 9.741], [0.881, 9.626, 8.311], [9.686, 1.713, 6.627], [3.48, 2.196, 5.38], [6.366, 8.329, 11.517], [4.187, 3.642, 11.695], [0.045, 11.782, 4.421], [6.934, 4.295, 6.297], [4.18, 5.698, 5.366], [6.578, 3.43, 1.55], [2.906, 0.637, 7.204], [7.682, 10.388, 9.865], [0.751, 1.461, 7.62], [5.923, 4.669, 4.198], [3.408, 7.723, 11.466], [6.21, 0.824, 4.977], [4.497, 1.859, 8.521], [5.141, 5.371, 7.425], [10.146, 4.741, 10.143], [0.286, 6.194, 3.496], [2.349, 4.236, 5.086], [5.303, 7.752, 5.24], [0.156, 4.295, 5.957], [10.653, 10.118, 5.293], [2.712, 10.337, 6.983], [6.898, 9.741, 1.988], [5.412, 5.935, 10.226], [10.806, 10.276, 7.622], [6.403, 8.131, 8.41], [5.165, 9.209, 3.441], [4.825, 1.86, 3.43]]}}, "run_times": ["melt and quenches on learned NEPs in LAMMPS, and an anneal on PET-MAD-S 1.6, 6 runs (130 to 133 atoms): 3,449 to 21,379 s each on 4 vCPUs (AMD EPYC, Intel Xeon).", "r²SCAN+rVV10 relaxation in VASP, 6 runs (130 to 133 atoms): 388 to 1,487 s each on 16 vCPUs (AMD EPYC, Intel Xeon).", "r²SCAN response to a field in VASP, 4 runs (130 to 133 atoms): 673 to 2,766 s each on 16 vCPUs (AMD EPYC, Intel Xeon).", "r²SCAN response to a field in VASP (again, by damped steps, as the Born charges had missed their sum rule) (133 atoms): 8,099 s on 16 vCPUs (AMD EPYC).", "r²SCAN+rVV10 force constants in VASP, 4 runs (130 to 133 atoms): 930 to 1,354 s each on 16 vCPUs (AMD EPYC).", "r²SCAN+rVV10 elastic constants in VASP, 6 runs (130 to 133 atoms): 960 to 1,880 s each on 16 vCPUs (AMD EPYC, Intel Xeon).", "HSE06 levels in VASP, 4 runs (130 to 133 atoms): 108 to 184 s each on 16 vCPUs (AMD EPYC, Intel Xeon).", "r²SCAN optical spectrum in VASP, 4 runs (130 to 133 atoms): 377 to 761 s each on 16 vCPUs (AMD EPYC, Intel Xeon)."]}